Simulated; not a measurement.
{"series": "added HX (1.6 per nm², or 1/4 for each (1×1) cell of the unreconstructed face), on Si₀.₅Ge₀.₅(100)-(2×1), with one H on each dimer atom", "what_changes": "the halogen X", "about": "These values are gathered from the members' own records, and the series may have further members that aren't given here. A pair of members is compared in the methods that have both. The methods disagree on it if two put it in opposite orders, each by more than any stated margin, and it's otherwise too close to tell if one is within that margin. Signs are counted likewise. A percentage is null where the mean size is within the margin. Agreement between methods doesn't show that they're right.", "quantities": [{"quantity": "the mean energy of HX(g) → HX(surface, split or whole), in eV", "methods_and_checks": ["r²SCAN+rVV10, on the lowest structures that a search on learned potentials and DFT's relaxations found. A mean or a change counts from the starting surface. RPBE, rev-vdW-DF2 and HSE06 are single points on the r²SCAN+rVV10 structures and lattice, and of those only rev-vdW-DF2 has dispersion. The cell keeps the untreated lattice, so a modified layer can be strained. Energies have no zero-point, thermal or spin–orbit terms, and none is a barrier. Against measurements, r²SCAN+rVV10 overbound atoms on metals by a mean 12% of their bonds (28% for halogens), where RPBE erred by 5%, and its shifts of levels were off by 38%. Both missed our marks. No binding energy was checked on a semiconductor."], "members": [{"member": "F", "note": "Back bonds broken in the cell: 2. Added atoms that lie beneath a neighbour: 0. Still whole: 0 of the 2 HF.", "r²SCAN+rVV10": -1.35, "RPBE": -0.81, "rev-vdW-DF2": -1.2, "HSE06": -1.04}, {"member": "Cl", "note": "Back bonds broken in the cell: 2. Added atoms that lie beneath a neighbour: 0. Still whole: 0 of the 2 HCl.", "r²SCAN+rVV10": -0.97, "RPBE": -0.44, "rev-vdW-DF2": -0.9, "HSE06": -0.68}], "agreement": {"margin": 0.03, "all methods": {"on_each_member's_sign": {"agree": 2, "disagree": 0}, "on_each_pair's_order": {"agree": 1, "disagree": 0}}, "RPBE against r²SCAN+rVV10": {"on_each_member's_sign": {"agree": 2, "disagree": 0}, "on_each_pair's_order": {"agree": 1, "disagree": 0}, "mean_difference": 0.535, "mean_absolute_difference_as_percent_of_the_mean_size": 46.1, "mean_absolute_difference_in_changes_between_members_as_percent_of_their_mean_size": 2.6}, "rev-vdW-DF2 against r²SCAN+rVV10": {"on_each_member's_sign": {"agree": 2, "disagree": 0}, "on_each_pair's_order": {"agree": 1, "disagree": 0}, "mean_difference": 0.11, "mean_absolute_difference_as_percent_of_the_mean_size": 9.5, "mean_absolute_difference_in_changes_between_members_as_percent_of_their_mean_size": 21.1}, "HSE06 against r²SCAN+rVV10": {"on_each_member's_sign": {"agree": 2, "disagree": 0}, "on_each_pair's_order": {"agree": 1, "disagree": 0}, "mean_difference": 0.3, "mean_absolute_difference_as_percent_of_the_mean_size": 25.9, "mean_absolute_difference_in_changes_between_members_as_percent_of_their_mean_size": 5.3}}}, {"quantity": "the rise of the vacuum level over the slab's inside, in eV", "methods_and_checks": ["r²SCAN+rVV10, on the lowest structures that a search on learned potentials and DFT's relaxations found. A mean or a change counts from the starting surface. RPBE, rev-vdW-DF2 and HSE06 are single points on the r²SCAN+rVV10 structures and lattice, and of those only rev-vdW-DF2 has dispersion. The cell keeps the untreated lattice, so a modified layer can be strained. Energies have no zero-point, thermal or spin–orbit terms, and none is a barrier. Against measurements, r²SCAN+rVV10 overbound atoms on metals by a mean 12% of their bonds (28% for halogens), where RPBE erred by 5%, and its shifts of levels were off by 38%. Both missed our marks. No binding energy was checked on a semiconductor. A rebuilt layer's shift of levels depends on the structure that its search ended in, which all the methods share. In 76 such layers a second search moved it by a mean 22% (0.24 eV) in r²SCAN+rVV10, and by up to 2 eV, with a change of sign. It moved 78 plain overlayers' shifts by a mean 4%, and seven of those by 0.05 to 0.5 eV."], "members": [{"member": "F", "r²SCAN+rVV10": 0.2, "RPBE": 0.18, "rev-vdW-DF2": 0.19, "HSE06": 0.22}, {"member": "Cl", "r²SCAN+rVV10": 0.36, "RPBE": 0.33, "rev-vdW-DF2": 0.34, "HSE06": 0.39}], "agreement": {"margin": 0.03, "all methods": {"on_each_member's_sign": {"agree": 2, "disagree": 0}, "on_each_pair's_order": {"agree": 1, "disagree": 0}}, "RPBE against r²SCAN+rVV10": {"on_each_member's_sign": {"agree": 2, "disagree": 0}, "on_each_pair's_order": {"agree": 1, "disagree": 0}, "mean_difference": -0.025, "mean_absolute_difference_as_percent_of_the_mean_size": 8.9, "mean_absolute_difference_in_changes_between_members_as_percent_of_their_mean_size": 6.2}, "rev-vdW-DF2 against r²SCAN+rVV10": {"on_each_member's_sign": {"agree": 2, "disagree": 0}, "on_each_pair's_order": {"agree": 1, "disagree": 0}, "mean_difference": -0.015, "mean_absolute_difference_as_percent_of_the_mean_size": 5.4, "mean_absolute_difference_in_changes_between_members_as_percent_of_their_mean_size": 6.2}, "HSE06 against r²SCAN+rVV10": {"on_each_member's_sign": {"agree": 2, "disagree": 0}, "on_each_pair's_order": {"agree": 1, "disagree": 0}, "mean_difference": 0.025, "mean_absolute_difference_as_percent_of_the_mean_size": 8.9, "mean_absolute_difference_in_changes_between_members_as_percent_of_their_mean_size": 6.3}}}]}